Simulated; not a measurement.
{"formula": "K2N2SO5", "space_group": "Pnma", "property": "refractive index and optical absorption", "method": {"name": "r²SCAN by independent particles, moved to HSE06's gap, without excitons, local fields, phonons or spin–orbit coupling", "program": "dft", "known_error": "In our tests on 54 crystals with direct gaps over 1.2 eV, it missed the refractive index measured below the gap by 3% on average, while Abbe numbers were about a quarter too high, and absorption near the edge was often only half the measured."}, "notes": ["Local fields, which are strong in a molecule or a molecular ion, would lower the index most along its bonds, and can halve the birefringence.", "The remaining notes are on the crystal's structure and ground state.", "The gap in r²SCAN is typically 20 to 30% too narrow, by our tests."], "structure": {"cell": {"a": 9.887, "b": 8.058, "c": 7.058}, "sites": [["K", "8d", 0.1901, 0.0124, 0.0562], ["N", "4c", 0.032, 0.25, 0.4046], ["N", "4c", 0.4324, 0.25, 0.2142], ["S", "4c", 0.4936, 0.25, 0.8524], ["O", "4c", 0.1599, 0.25, 0.3631], ["O", "4c", 0.3465, 0.25, 0.8411], ["O", "4c", 0.47, 0.25, 0.3877], ["O", "8d", 0.0562, 0.0987, 0.7154]], "relaxed_in": "r²SCAN", "starting_structure": "a measured one from the Crystallography Open Database"}, "values": {"refractive_index_at_long_wavelengths": 1.66, "electronic_permittivity": 2.76, "refractive_index_at_589_nm": 1.69, "refractive_index_at_589_nm_by_polarisation": {"along a": 1.75, "along b": 1.54, "along c": 1.78}, "birefringence_at_long_wavelengths": 0.201, "birefringence_at_589_nm": 0.234, "abbe_number": 28, "onset_of_direct_absorption_at_1_per_μm_eV": 4.6, "onset_above_band_gap_eV": 0.01, "onset_of_direct_absorption_at_10_per_μm_eV": 4.64, "direct_absorption_at_589_nm_per_μm": 0, "efficiency_of_an_ideal_solar_cell_0.5_μm_thick_by_direct_absorption_percent": 0.0}, "ground_state": {"method": "r²SCAN", "program": "dft", "energy_above_hull_meV_per_atom": 306, "magnetic_order": "none"}, "notes_on_the_results": {"notes": ["Every transition is moved up by 1.07 eV, which makes the least direct gap 4.60 eV, as in HSE06. That is also its band gap.", "The transition across r²SCAN's least direct gap, at Γ, is forbidden or nearly so: its Kane energy 2|p|²/m is under 0.01 eV. The first transition at that point whose mean Kane energy is 1 eV or more lies 0.07 eV higher. But absorption is strong just above that gap, so the transition across the least direct gap doesn't describe the edge.", "Some polarisation reaches 1 per μm at 4.60 eV, and at 4.84 eV all of them do, a spread of 0.24 eV. By axis, it is first reached at 4.60 eV along a, 4.84 eV along b and 4.60 eV along c.", "Up to 12 eV, the mean ε₂, smoothed by 0.1 eV, has peaks of 5.9 at 4.8 eV, 1.8 at 7.6 eV, 1.6 at 8.7 eV and 3.2 at 11.4 eV.", "The onsets share the error of HSE06's gap. In our tests on crystals other than halides to which it gave 4 to 6 eV, HSE06 missed 14 measured band gaps by 0.4 eV on average, nearly always too narrow, and 28 edges of absorption by as much, either way."]}, "run_times": {"this_property": ["HSE06 single point with band energies (40 atoms, 12 k-points, bands at 8 k-points): 20 s on 16 vCPUs (AMD EPYC).", "r²SCAN single point with independent-particle optics (40 atoms, 36 k-points, 248 bands, k·p interpolation between the k-points): 1.7 min on 4 vCPUs (Intel Xeon).", "r²SCAN single point with independent-particle optics (40 atoms, 36 k-points, 1 k-point for the optics, 69 empty bands): 16 s on 16 vCPUs (Intel Xeon).", "Together these used 16 vCPU-minutes."]}}